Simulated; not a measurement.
{"formula": "Tb3Ni6Ga2", "space_group": "Im-3m", "property": "optical response and colour of a metal", "method": {"name": "r²SCAN", "program": "our DFT code", "known_error": "In our tests on 21 metals, its reflectance near 633 nm missed the measured one by 4 percentage points in the median, but by 19 to 28 in copper, TiN and AuAl₂, and in an earlier test by 38 in VN."}, "notes": ["The spectrum is that of independent particles, without local fields or spin–orbit coupling. The free electrons' damping isn't calculated, but taken as 0.1 eV. The transitions between bands are smeared by 0.1 eV, and their lifetimes, which would smooth peaks and dips, are left out.", "A reflectance is a flat surface's at normal incidence, and the colour is that of its mirror reflection in daylight. They and ε are means over polarisations. The film is free-standing and has that mean ε, and the sunlight is AM1.5G. The sphere is far smaller than the wavelength, and a value for a range is a mean over photon energy.", "The 4f electrons of Tb are held in the core, so every transition from or to them is missing.", "The lowest plasmon is taken as the first energy at which ε₁ rises through zero with an ε₂ under 2, or under 5 if that zero is sharp. The strongest peak of energy loss can lie far higher. Over 8 eV ε₁ often grazes zero, so the plasmon can be many eV wide, and another zero could have counted. Its energy hasn't been tested against measurement.", "The remaining notes are on the crystal's structure and ground state.", "Tb is calculated as trivalent, with its 4f electrons held in the core, so their moment and levels are left out. Its PAW file is pslibrary's, regenerated with an added f projector that was set by agreement with VASP."], "values": {"unscreened_plasma_energy_of_free_electrons_eV": 2.15, "lowest_plasmon_eV": 14.47, "interband_onset_eV": null, "reflectance_percent": {"450 nm": 50, "550 nm": 66, "633 nm": 70, "650 nm": 71}, "permittivity_at_633_nm": {"ε1": -15, "ε2": 27}, "interband_ε2": {"0.5 eV": 97, "0.75 eV": 64, "1 eV": 36, "1.25 eV": 26, "1.5 eV": 30, "2 eV": 25, "3 eV": 11, "5 eV": 7.2}, "plasmonic_quality_−ε1/ε2_at_633_nm": 0.56, "colour_CIELAB": {"L*": 85, "a*": -3, "b*": 13, "C*": 14}, "sunlight_absorbed_by_an_opaque_piece_percent": 38, "daylight_through_a_10_nm_film_percent": 22, "absorption_of_a_small_sphere_in_water_um2_per_um3": {"400 to 700 nm": 18, "700 to 1350 nm": 3.9}, "mean_interband_ε2_from_800_to_2500_nm": 47}, "structure": {"cell": {"a": 8.841}, "sites": [["Tb", "12e", 0.2925, 0, 0], ["Ni", "24h", 0, 0.3358, 0.3358], ["Ga", "8c", 0.25, 0.25, 0.25]], "relaxed_in": "r²SCAN", "starting_structure": "a calculated one from the Materials Project"}, "ground_state": {"method": "r²SCAN", "program": "our DFT code", "energy_above_hull_meV_per_atom": 0, "magnetic_order_without_4f_moments": "none"}, "notes_on_the_results": {"notes": ["The mean ε₁ first rises through zero at 0.28 eV, but with an ε₂ of 103 that is too damped to count as a plasmon. The lowest zero that is sharp, or has little loss, is the plasmon at 14.47 eV.", "Up to 8 eV, the mean ε₂ of the transitions between bands has local peaks of 49 at 1.7 eV and 7.4 at 5.1 eV. It is already over 1 at 0.3 eV, the lowest energy that is looked at, so no onset is given. A clear window, in which it stays under 1 just above the plasmon, is looked for only where the plasmon lies under 5 eV.", "Between 0.5 and 5 eV, a small sphere of it in water absorbs with its most prominent peak at 4.60 eV, where its cross-section for each volume is 80 μm² per μm³ and ε is −2.0 + 5.8i. The sphere's plasmon needs ε₁ near −3.5 and a small ε₂."]}, "run_times": {"this_property": ["Our DFT code, r²SCAN single point with independent-particle optics (22 atoms, 6×6×6 k-mesh, 362 bands, k·p interpolation between the k-points): 4.4 min on 4 vCPUs (AMD EPYC)."]}}